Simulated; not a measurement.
{"formula": "TaCrPt6", "space_group": "P4/mmm", "property": "optical response and colour of a metal", "method": {"name": "r²SCAN", "program": "dft", "known_error": "In our tests on 21 metals, its reflectance near 633 nm missed the measured one by 4 percentage points in the median, but by 19 to 28 in copper, TiN and AuAl₂, and in an earlier test by 38 in VN."}, "notes": ["The spectrum is that of independent particles, without local fields or spin–orbit coupling. The free electrons' damping isn't calculated, but taken as 0.1 eV. The transitions between bands are smeared by 0.1 eV, and their lifetimes, which would smooth peaks and dips, are left out.", "A reflectance is a flat surface's at normal incidence, and the colour is that of its mirror reflection in daylight. They and ε are means over polarisations. The film is free-standing and has that mean ε, and the sunlight is AM1.5G. The sphere is far smaller than the wavelength, and a value for a range is a mean over photon energy. The dip is the lowest clear local minimum from 390 to 750 nm, and its place is only rough.", "These are the figures of the magnetic order that is given, and can change much with that order. The plasma energy and colour can be far off if the moments are false.", "The lowest plasmon is taken as the first energy at which ε₁ rises through zero with an ε₂ under 2, or under 5 if that zero is sharp.", "The remaining notes are on the crystal's structure and ground state.", "r²SCAN can give a metal moments that are too large, or that the real one lacks, and can choose the wrong order."], "values": {"unscreened_plasma_energy_of_free_electrons_eV": 3.56, "least_unscreened_plasma_energy_over_polarisations_eV": 3.21, "polarisation_of_plasmon_and_onset": "across c", "lowest_plasmon_eV": null, "interband_onset_eV": null, "reflectance_percent": {"450 nm": 59, "550 nm": 56, "633 nm": 60, "650 nm": 60}, "permittivity_at_633_nm": {"ε1": 3.7, "ε2": 32}, "dip_in_reflectance": {"wavelength_nm": 550, "reflectance_percent": 56}, "interband_ε2": {"0.5 eV": 54, "0.75 eV": 40, "1 eV": 30, "1.25 eV": 44, "1.5 eV": 45, "2 eV": 31, "3 eV": 26, "5 eV": 8.1}, "colour_CIELAB": {"L*": 80, "a*": 3, "b*": -2, "C*": 3}, "sunlight_absorbed_by_an_opaque_piece_percent": 39, "daylight_through_a_10_nm_film_percent": 15, "width_of_hyperbolic_range_eV": 0.0, "absorption_of_a_small_sphere_in_water_um2_per_um3": {"400 to 700 nm": 8.7, "700 to 1350 nm": 3.0}, "mean_interband_ε2_from_800_to_2500_nm": 41}, "structure": {"cell": {"a": 3.947, "c": 7.859}, "sites": [["Ta", "1a", 0, 0, 0], ["Cr", "1b", 0, 0, 0.5], ["Pt", "1c", 0.5, 0.5, 0], ["Pt", "1d", 0.5, 0.5, 0.5], ["Pt", "4i", 0, 0.5, 0.2459]], "relaxed_in": "r²SCAN", "starting_structure": "a calculated one from the Alexandria database"}, "ground_state": {"method": "r²SCAN", "program": "dft", "energy_above_hull_meV_per_atom": 0, "magnetic_order": "ferromagnetic"}, "notes_on_the_results": {"notes": ["The free electrons' plasma energy is 3.56 eV (3.7 across c and 3.2 along c). The plasmon is given for light polarised across c, where the crystal conducts best. That polarisation's ε₁ first rises through zero at 0.71 eV, but with an ε₂ of 46 that is too damped to count as a plasmon. That polarisation has no plasmon up to 24 eV.", "Up to 8 eV, the mean ε₂ of the transitions between bands has a local peak of 50 at 1.4 eV. For light polarised across c, the ε₂ of the transitions between bands is already over 1 at 0.3 eV, the lowest energy that is looked at, so no onset is given.", "The absorption of a small sphere of it in water has no strong, clear peak between 0.5 and 5 eV, but rises to 59 μm² per μm³ by 5 eV. The sphere's plasmon needs ε₁ near −3.5 and a small ε₂.", "From 7.66 eV to 7.88 eV, ε₁ is negative for one polarisation and positive for another, and that is the widest of several such stretches. But to count as hyperbolic it has to be larger in size than ε₂ in both, and no such range is 0.05 eV wide. Within that stretch it comes nearest at 7.76 eV, where ε is −0.59 + 4.5i across c and 0.16 + 4.5i along c."]}, "run_times": {"this_property": ["r²SCAN single point with independent-particle optics (8 atoms, 784 k-points, 196-point k-mesh for the optics, 149 bands, k·p interpolation between the k-points, spin-polarised): 2.4 min on 4 vCPUs (AMD EPYC)."]}}